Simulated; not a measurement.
{"material": "amorphous Ga₀.₅Y₀.₅O₁.₂₉N₀.₁₄ on GaN", "family": "amorphous insulators on GaN and silicon carbide", "design": {"channel": "GaN", "host": "Ga", "guest": "Y", "share": 0.5, "nitrogen": 0.1}, "what": "one cell of amorphous Ga₀.₅Y₀.₅O₁.₂₉N₀.₁₄", "formula": "Ga23Y23N6O60", "method": "Quenched from the melt with the learned potential PET-MAD, which also gave the vibrations, and relaxed with its cell in r²SCAN (our DFT code). The gap with vibrations is from one snapshot, so its difference from the gap at rest is noisy. A gap is at Γ. It passes over one filled level for every 20 anions, and up to as many empty ones that are spread over fewer than ten atoms. The optical permittivity is from r²SCAN in VASP.", "check_against_measurements": {"summary": "Barriers for holes were compared with 18 photoemission values from three groups, mostly of simple oxides on GaN. A change of insulator within one group's values was 0.63 eV off, against 1.03 eV for predicting no change, but among the metal oxides alone it was hardly better than predicting no change. Barriers for electrons failed the same check (1.6 eV off, no better than no change), and oxynitrides, the interface's own dipole and the other properties are unchecked.", "properties": {"barrier for holes": {"bar": "missed, with an error in a change of 0.63 eV, where 0.5 was allowed and predicting no change gives 1.03", "least_change_taken_as_resolved": "0.65 eV"}}, "failed": {"barrier for electrons": "an error in a change of 1.63 eV, against a bar of 0.50 and 1.60 for predicting no change"}}, "known_limit": "Against 12 measured cases on GaN and SiC, ten of this method's conduction edges were within about 0.8 eV, as often high as low. MgO's was about 3 eV too low, and that of an oxide of Al and Ti 1.5 eV too high. So a change in the barrier for electrons between insulators was no better than predicting none.", "caveats": ["By our own rule, a cell is partly crystallised if its cations' strongest Bragg peak is over half a perfect crystal's. Glassy ones have 0.15 to 0.4 of it, and some lie between.", "The hybrid's gaps of these glasses can miss those of real films by about 2 eV either way. Silica's is 9.9 eV against a measured 8.9 (Afanas'ev and Stesmans, 2000), and MgO's barriers on GaN are 2.3 eV for holes and 0.1 for electrons, against a measured 1.2 and 2.8 (Supardan and colleagues, 2019)."], "quench_ps": 13.8, "partly_crystallised": false, "density_g_cm3": 5.015, "optical_permittivity_zz": 3.829, "gap_ev": {"r2scan": 2.953, "hse06": 3.901, "dielectric_dependent_pbe0": 4.732, "dielectric_dependent_pbe0_with_vibrations": 4.521}, "cations": {"Ga": {"anions_around": 4.13, "median_bond_angstrom": 1.89}, "Y": {"anions_around": 6.391, "median_bond_angstrom": 2.298}}, "largest_force_left_ev_angstrom": 0.027, "structure_from_learned_potential": {"lattice_angstrom": [[11.594, 0.0, 0.0], [0.0, 11.594, 0.0], [0.0, 0.0, 11.594]], "sites_fractional": [["Ga", 0.7207, 0.2689, 0.8768], ["O", 0.9398, 0.5874, 0.6065], ["Y", 0.7521, 0.226, 0.5986], ["O", 0.579, 0.9504, 0.6722], ["Y", 0.2626, 0.5497, 0.3267], ["Ga", 0.4199, 0.1495, 0.4936], ["Ga", 0.7513, 0.6118, 0.2869], ["O", 0.653, 0.6956, 0.6948], ["O", 0.6598, 0.6266, 0.9624], ["N", 0.3405, 0.0378, 0.5813], ["O", 0.1384, 0.5434, 0.4749], ["Ga", 0.2129, 0.8671, 0.7881], ["Y", 0.5581, 0.6814, 0.536], ["O", 0.8002, 0.4028, 0.566], ["O", 0.8386, 0.5471, 0.8087], ["O", 0.3504, 0.9105, 0.2161], ["O", 0.0835, 0.0195, 0.456], ["Y", 0.8341, 0.7118, 0.6999], ["O", 0.5468, 0.4917, 0.6005], ["Ga", 0.5136, 0.5821, 0.2572], ["O", 0.0273, 0.3758, 0.6477], ["O", 0.5405, 0.0912, 0.9692], ["Ga", 0.6294, 0.9794, 0.5259], ["Ga", 0.179, 0.9778, 0.5721], ["O", 0.9403, 0.2844, 0.1458], ["O", 0.4324, 0.7586, 0.6578], ["O", 0.5898, 0.1365, 0.5056], ["O", 0.5737, 0.3456, 0.8755], ["O", 0.8832, 0.5175, 0.2957], ["O", 0.0164, 0.0507, 0.0173], ["Y", 0.9468, 0.4613, 0.4656], ["Y", 0.9394, 0.1219, 0.3906], ["O", 0.6644, 0.1682, 0.7535], ["O", 0.4243, 0.5471, 0.8696], ["O", 0.2112, 0.7113, 0.7619], ["Ga", 0.3455, 0.751, 0.1466], ["Ga", 0.1246, 0.3293, 0.2831], ["Y", 0.0099, 0.6475, 0.1973], ["Y", 0.3901, 0.2908, 0.2257], ["O", 0.0973, 0.0255, 0.2241], ["N", 0.6516, 0.5195, 0.2024], ["O", 0.9403, 0.5527, 0.0288], ["Y", 0.1033, 0.6926, 0.5958], ["Ga", 0.9245, 0.963, 0.6247], ["O", 0.3974, 0.4942, 0.1864], ["O", 0.4001, 0.304, 0.5528], ["Ga", 0.3037, 0.1102, 0.735], ["Ga", 0.2698, 0.5747, 0.8253], ["Y", 0.674, 0.788, 0.0755], ["Y", 0.8433, 0.8325, 0.3965], ["O", 0.1542, 0.5428, 0.9315], ["Ga", 0.8844, 0.444, 0.6988], ["N", 0.77, 0.1412, 0.9772], ["O", 0.2762, 0.4739, 0.7006], ["Y", 0.4512, 0.3979, 0.7325], ["Ga", 0.503, 0.887, 0.2736], ["Ga", 0.7926, 0.5315, 0.9567], ["O", 0.9443, 0.813, 0.5639], ["Ga", 0.1564, 0.1023, 0.0995], ["O", 0.8344, 0.9208, 0.7545], ["O", 0.8498, 0.9925, 0.2883], ["O", 0.0356, 0.7735, 0.0437], ["O", 0.0122, 0.8024, 0.3047], ["O", 0.2843, 0.0859, 0.0185], ["O", 0.5984, 0.958, 0.1581], ["O", 0.5735, 0.8603, 0.9237], ["O", 0.2168, 0.7077, 0.2337], ["O", 0.2058, 0.827, 0.5096], ["N", 0.091, 0.9629, 0.7203], ["O", 0.4456, 0.1404, 0.3364], ["O", 0.5441, 0.3483, 0.3509], ["O", 0.7715, 0.2333, 0.3824], ["O", 0.4289, 0.3166, 0.0483], ["O", 0.0332, 0.2959, 0.4037], ["Y", 0.9435, 0.9185, 0.1536], ["O", 0.9192, 0.1264, 0.6011], ["Y", 0.5406, 0.472, 0.0271], ["Y", 0.1803, 0.8893, 0.3285], ["Y", 0.0787, 0.3956, 0.0402], ["O", 0.1909, 0.2047, 0.6722], ["O", 0.4433, 0.5681, 0.4087], ["Y", 0.9643, 0.9062, 0.8891], ["Y", 0.5234, 0.7113, 0.8256], ["O", 0.2648, 0.357, 0.3635], ["O", 0.741, 0.3928, 0.0123], ["O", 0.8144, 0.8942, 0.0032], ["O", 0.3887, 0.2262, 0.7977], ["O", 0.5541, 0.8799, 0.4257], ["O", 0.0265, 0.2623, 0.9252], ["O", 0.3396, 0.7724, 0.9915], ["Ga", 0.6554, 0.0948, 0.0897], ["Ga", 0.9198, 0.184, 0.0197], ["O", 0.7856, 0.9737, 0.5151], ["O", 0.1842, 0.2586, 0.1532], ["Y", 0.2006, 0.3643, 0.5658], ["N", 0.3408, 0.9607, 0.8056], ["Ga", 0.488, 0.4214, 0.4742], ["O", 0.7232, 0.6821, 0.4279], ["Ga", 0.423, 0.9159, 0.6642], ["Ga", 0.6121, 0.1997, 0.3506], ["Y", 0.7718, 0.3562, 0.208], ["Ga", 0.4676, 0.2243, 0.9313], ["N", 0.5025, 0.7351, 0.2025], ["O", 0.8415, 0.3037, 0.7733], ["O", 0.816, 0.7407, 0.2074], ["O", 0.1117, 0.4789, 0.2165], ["Ga", 0.0367, 0.6524, 0.9361], ["Y", 0.6775, 0.0005, 0.8365], ["O", 0.632, 0.2146, 0.1897], ["Y", 0.4064, 0.951, 0.0031], ["Y", 0.0207, 0.2125, 0.7425], ["O", 0.9862, 0.7346, 0.8143]]}, "structure_after_r2scan": {"lattice_angstrom": [[11.477, -0.047, 0.002], [-0.047, 11.577, 0.082], [0.002, 0.082, 11.695]], "sites_fractional": [["Ga", 0.7111, 0.2701, 0.872], ["O", 0.9434, 0.5864, 0.6077], ["Y", 0.7483, 0.2277, 0.6008], ["O", 0.5785, 0.9487, 0.6709], ["Y", 0.2642, 0.545, 0.3264], ["Ga", 0.4206, 0.1502, 0.4942], ["Ga", 0.753, 0.6125, 0.2864], ["O", 0.6593, 0.6964, 0.6895], ["O", 0.6661, 0.6287, 0.9594], ["N", 0.3412, 0.0383, 0.5829], ["O", 0.1396, 0.5412, 0.4728], ["Ga", 0.2047, 0.867, 0.7796], ["Y", 0.5595, 0.6797, 0.5348], ["O", 0.7981, 0.4039, 0.568], ["O", 0.8461, 0.5439, 0.8107], ["O", 0.353, 0.9089, 0.2116], ["O", 0.0897, 0.0257, 0.4473], ["Y", 0.8408, 0.7102, 0.7028], ["O", 0.5446, 0.4932, 0.6034], ["Ga", 0.516, 0.5799, 0.2555], ["O", 0.0265, 0.3726, 0.6447], ["O", 0.5315, 0.0901, 0.9701], ["Ga", 0.6289, 0.9773, 0.5248], ["Ga", 0.1768, 0.9837, 0.5693], ["O", 0.9409, 0.2848, 0.1433], ["O", 0.4339, 0.7553, 0.6577], ["O", 0.5901, 0.1346, 0.5048], ["O", 0.5896, 0.374, 0.864], ["O", 0.8859, 0.5194, 0.298], ["O", 0.0168, 0.0577, 0.0154], ["Y", 0.9465, 0.4596, 0.4669], ["Y", 0.9324, 0.1222, 0.3999], ["O", 0.6524, 0.1716, 0.7506], ["O", 0.4244, 0.5482, 0.8678], ["O", 0.2084, 0.7112, 0.7565], ["Ga", 0.3446, 0.7475, 0.15], ["Ga", 0.1226, 0.3265, 0.2808], ["Y", 0.0128, 0.6485, 0.2002], ["Y", 0.3944, 0.2958, 0.2293], ["O", 0.1103, 0.0149, 0.2121], ["N", 0.6545, 0.5207, 0.2004], ["O", 0.9431, 0.5551, 0.0319], ["Y", 0.1084, 0.6895, 0.5894], ["Ga", 0.9231, 0.9627, 0.6297], ["O", 0.3974, 0.4919, 0.1883], ["O", 0.4023, 0.3023, 0.5554], ["Ga", 0.305, 0.1101, 0.7317], ["Ga", 0.2703, 0.5757, 0.8216], ["Y", 0.6757, 0.7853, 0.0761], ["Y", 0.8458, 0.8323, 0.3984], ["O", 0.1549, 0.5453, 0.9296], ["Ga", 0.8848, 0.4419, 0.6999], ["N", 0.7649, 0.1444, 0.9728], ["O", 0.2754, 0.4732, 0.7008], ["Y", 0.4538, 0.3929, 0.7387], ["Ga", 0.5066, 0.8857, 0.2702], ["Ga", 0.7965, 0.5292, 0.9571], ["O", 0.9453, 0.8137, 0.5668], ["Ga", 0.1569, 0.1078, 0.0954], ["O", 0.83, 0.9255, 0.7582], ["O", 0.8553, 0.9931, 0.2904], ["O", 0.0395, 0.7767, 0.0484], ["O", 0.0151, 0.8014, 0.3094], ["O", 0.2919, 0.0931, 0.0149], ["O", 0.6019, 0.9568, 0.1553], ["O", 0.5695, 0.8566, 0.9227], ["O", 0.2168, 0.7055, 0.2396], ["O", 0.2077, 0.832, 0.5124], ["N", 0.0861, 0.9672, 0.7157], ["O", 0.4436, 0.1423, 0.338], ["O", 0.547, 0.3489, 0.3551], ["O", 0.7707, 0.2353, 0.384], ["O", 0.4314, 0.3145, 0.0484], ["O", 0.0277, 0.2957, 0.3995], ["Y", 0.9465, 0.9192, 0.1555], ["O", 0.917, 0.1271, 0.6028], ["Y", 0.546, 0.4674, 0.0205], ["Y", 0.1854, 0.8898, 0.3291], ["Y", 0.079, 0.4, 0.0388], ["O", 0.1904, 0.2037, 0.6697], ["O", 0.4459, 0.5663, 0.4077], ["Y", 0.9598, 0.9117, 0.8928], ["Y", 0.532, 0.7057, 0.8208], ["O", 0.2633, 0.3527, 0.3629], ["O", 0.7442, 0.3933, 0.0199], ["O", 0.8144, 0.8965, 0.0071], ["O", 0.3808, 0.2254, 0.8086], ["O", 0.5541, 0.8799, 0.4231], ["O", 0.0276, 0.2684, 0.9229], ["O", 0.3315, 0.7652, 0.9965], ["Ga", 0.6494, 0.0991, 0.0861], ["Ga", 0.9156, 0.1906, 0.0155], ["O", 0.7871, 0.9736, 0.5137], ["O", 0.1868, 0.2584, 0.1517], ["Y", 0.2029, 0.3643, 0.5667], ["N", 0.3361, 0.9578, 0.8047], ["Ga", 0.4918, 0.4214, 0.4777], ["O", 0.7231, 0.6816, 0.4253], ["Ga", 0.4206, 0.9123, 0.6641], ["Ga", 0.6122, 0.1993, 0.351], ["Y", 0.7739, 0.3582, 0.2095], ["Ga", 0.4098, 0.1942, 0.9576], ["N", 0.5036, 0.7338, 0.2016], ["O", 0.8399, 0.299, 0.772], ["O", 0.8189, 0.7431, 0.2079], ["O", 0.1137, 0.4772, 0.214], ["Ga", 0.0411, 0.6576, 0.9414], ["Y", 0.6687, 0.0046, 0.8357], ["O", 0.6314, 0.2147, 0.191], ["Y", 0.4064, 0.9362, 0.9987], ["Y", 0.0202, 0.2113, 0.7434], ["O", 0.9854, 0.7415, 0.8233]]}, "run_times": ["r²SCAN and HSE06 on the channel's crystal in our DFT code (4 atoms): 11 s on 16 vCPUs (Intel Xeon).", "melt, quench and vibrations of the glass with PET-MAD, 6 runs (112 atoms): 2,056 to 2,208 s each on 4 vCPUs (AMD EPYC).", "r²SCAN relaxation of the glass in our DFT code, 6 runs (112 atoms): 217 to 766 s each on 16 vCPUs (Intel Xeon).", "levels of the glass in our DFT code, once with HSE06 and twice with dielectric-dependent PBE0, 6 runs (112 atoms): 439 to 732 s each on 16 vCPUs (Intel Xeon).", "melt and quench of the insulator on the channel with PET-MAD, 10 runs (293 atoms): 1,426 to 2,333 s each on 16 vCPUs (AMD EPYC).", "r²SCAN relaxation of the stack in our DFT code, 10 runs (383 atoms): 389 to 829 s each on 16 vCPUs (Intel Xeon)."]}